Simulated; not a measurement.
{"compound": "Al(C5H7O3)3", "formula": "C15H21AlO9", "g_per_mol": 372.3, "ligands_with_charges_guessed_from_their_bond_lengths": {"C5H7O3": "COC(=O)C=C(C)[O-], bound by 2 O"}, "crystal": "The start is a measured structure (at 293 K, Neelgund et al., 2009, doi:10.1107/S1600536809049812; COD 2224525). As it's used here, it's in P-1 and is made of molecules, with 2 C15H21AlO9 in a primitive cell.", "method": "Plane-wave PAW DFT in VASP 6.6.1, at 520 eV, without spin–orbit coupling. rev-vdW-DF2 relaxed the crystal, with its cell and in its starting symmetry unless a mode at Γ proved clearly unstable, and the free molecule. r²SCAN-D4, r²SCAN+rVV10 and, in all but the dearest crystals, PBE0-D4 are single points on those structures. The compound is taken to stay this crystal and to evaporate whole: melting, other crystal forms, the loss of a ligand and decomposition weren't calculated, so a value doesn't show that it can be sublimed. Each molecule is in a cube that keeps it over 9 Å from its images, with a dipole correction. The crystal's k-mesh is 3×2×1 for its energies, in a primitive cell of 6.3×10.0×14.4 Å. PBE0's exact exchange is cut off at 7 Å in both phases. No larger or smaller molecule was tried in the vapour. Every method shares rev-vdW-DF2's harmonic vibrations. The crystal has no thermal expansion or disorder, which overstates the entropy of sublimation and the pressure. The gas is ideal, with one conformer and any mirror image. Above its melting point the real pressure is the liquid's, which is lower. The vibrations come from finite differences, of 0.007 Å in the gas and 0.015 Å in the crystal, in a cell of 184 atoms at one k-point, with Phonopy and no dipole–dipole correction. Imaginary modes count as real, and none as under 8 cm⁻¹. By our own approximation, each group that can turn has a weak further spring, so that its entropy tends to a free rotor's and doesn't grow without limit.", "known_errors": ["In a check against measurements, rev-vdW-DF2 met our marks for enthalpies and temperatures, but missed our mark for changes between like compounds. They're mostly halides, carbonyls, cyclopentadienyls and β-diketonates, with no amide or alkoxide. Some vibrations, single points and gases' shapes were redone after its first scores.", "On 69 measured crystals the enthalpy's mean error was 13% in rev-vdW-DF2, 13% in r²SCAN-D4, 19% in r²SCAN+rVV10 and 11% in PBE0-D4, with biases of +8%, +3%, +17% and +3%. Part of that is the measurements', as two of one compound differ by 13% on average, in the 39 that have several. In rev-vdW-DF2 the change between 92 like pairs was off by 14 kJ/mol (81% of its mean size), with the right sign in 40 of the 53 changes of 10 kJ/mol or more.", "On 29, the kelvins at which a measured pressure is reached were off by 8%, 12%, 8% and 12%, in that order of methods, and the pressures by a mean 1.0, 1.6, 1.0 and 1.7 powers of ten. For the 16 metal-organics, hypothetical packings included, log10 of the calculated pressure over the measured one averaged +1.2, +1.9, +0.1 and +2.4, and 9 M(acac)3's entropies of sublimation were 12 to 20% too high, which r²SCAN+rVV10's high enthalpies offset.", "Hypothetical packings were off by 24% in 25 enthalpies and 15% in 6 temperatures, in rev-vdW-DF2. The worst temperature, ZrBr4's, was off by -44%.", "A second DFT program, our DFT code, repeated 44 early crystals' static energies on the same structures. It differed by a mean 1.5% in r²SCAN+rVV10, but was always lower in rev-vdW-DF2: by 4 to 7% for compounds with carbon, and by up to 18% for halides.", "In small crystals, 680 eV (six tested) or finer grids (five) moved the static energies by 0.6% at most. Another 3 Å on the least vacuum and the mesh's least repeat (eleven) moved them by up to 0.3%, or 2% in SbI3. A larger cell for the vibrations moved six crystals' entropies by up to 1.6%, and their lowest optical modes by up to 7%, but in 39 whose first cell had forces of over 0.04 eV/Å it moved the entropy by up to 6%, and in 17 of those a low mode by 10 to 58%. ", "For a random 30 early molecules of over 35 atoms, a longer search of the gas's shapes, from another seed, gained at most 0.6 kJ/mol (0.3% of the static energy). "], "spin": {"net_unpaired_electrons": "0", "about": "No other spin of the crystal's own molecule was calculated."}, "sublimation": [{"change": "Al(C5H7O3)3, crystal → Al(C5H7O3)3, gas", "static_energy_kJ_per_mol": {"rev-vdW-DF2": 144.1, "r²SCAN-D4": 133.7, "r²SCAN+rVV10": 150.4, "PBE0-D4": 129.3, "range": "21.1 kJ/mol, 15% of their mean size"}, "enthalpy_at_298_K_kJ_per_mol": {"rev-vdW-DF2": 139.2, "r²SCAN-D4": 128.8, "r²SCAN+rVV10": 145.5, "PBE0-D4": 124.4, "range": "21.1 kJ/mol, 16% of their mean size"}, "entropy_at_298_K_and_1_bar_J_per_mol_K": 293, "zero_point_change_kJ_per_mol": -5.7}], "vapour_pressure_over_the_crystal": {"°C": [25, 75, 125, 175], "K_at_which_it_is_133_Pa_(1_Torr)": {"rev-vdW-DF2": 401, "r²SCAN-D4": 370, "r²SCAN+rVV10": 419, "PBE0-D4": 357, "range": "62 K, 16% of their mean size"}}, "parts_of_the_first_static_energy_kJ_per_mol": {"parting_the_rigid_molecules_in_rev-vdW-DF2": 150.9, "their_relaxing_in_the_gas_in_rev-vdW-DF2": -6.8, "the_D4_term_of_r²SCAN-D4": 77.5, "the_D4_term_of_PBE0-D4": 128.9}, "in_rev-vdW-DF2": {"mean_bonds_Å": {"measured": {"Al–O": 1.883}, "relaxed_crystal": {"Al–O": 1.897}, "gas": {"Al–O": 1.896}}, "crystal": {"density_g_per_cm3": 1.38, "short_contacts_between_molecules_Å": {"O···H": 2.39, "H···H": 2.29, "C···H": 2.86, "Al···C": 4.34}, "lowest_optical_modes_at_Γ_cm-1": "27 34 37 43 44 55 58 61 62 65 73 75", "space_group": "P-1", "hall_symbol": "-P 1", "cell_Å_and_degrees": [6.328, 9.983, 14.411, 90.591, 92.67, 99.876], "fractional_sites": "Al 0.6172 0.3521 0.2586; O 0.0639 0.6991 0.2902; O 0.7991 0.0598 0.4244; O 0.9180 0.1939 0.0499; O 0.8453 0.4964 0.2958; O 0.7678 0.2295 0.3256; O 0.7824 0.3212 0.1545; O 0.4778 0.4716 0.1890; O 0.4669 0.3800 0.3642; O 0.4015 0.2043 0.2207; C 0.8803 0.6155 0.2634; C 0.6997 0.1628 0.3960; C 0.7654 0.2097 0.1092; C 0.7427 0.6716 0.2002; C 0.5288 0.1872 0.4498; C 0.5951 0.0982 0.1126; C 0.5488 0.5958 0.1662; C 0.4247 0.2971 0.4323; C 0.4183 0.1033 0.1660; C 0.2148 0.6413 0.3502; C 0.9594 0.0235 0.3643; C 0.0984 0.3049 0.0463; C 0.4064 0.6561 0.0979; C 0.2557 0.3283 0.4950; C 0.2322 0.9874 0.1622; H 0.7935 0.7754 0.1775; H 0.4823 0.1201 0.5072; H 0.6002 0.0095 0.0686; H 0.3616 0.7180 0.3535; H 0.2452 0.5448 0.3211; H 0.1523 0.6253 0.4199; H 0.8780 0.9723 0.3012; H 0.0419 0.9539 0.4049; H 0.0730 0.1136 0.3450; H 0.2182 0.2630 0.0078; H 0.1626 0.3379 0.1164; H 0.0488 0.3904 0.0084; H 0.2448 0.6487 0.1249; H 0.3892 0.5971 0.0319; H 0.4698 0.7629 0.0837; H 0.1145 0.3466 0.4524; H 0.3176 0.4225 0.5356; H 0.2080 0.2459 0.5438; H 0.2377 0.9263 0.2254; H 0.2315 0.9204 0.1013; H 0.0814 0.0283 0.1608"}, "gas": {"Al(C5H7O3)3": {"search": "The learned potential OrbMol-v2 relaxed 32 shaken starts, with any groups turned, and no other isomer tried. DFT relaxed the shape that it has in the crystal's start, and the potential's lowest. They ended within 0.3 kJ/mol.", "ligand_atoms_at_bonding_distance": "Al has 6 O", "dipole_D": 2.53, "symmetry_within_0.3_Å": {"symmetry_number": 1, "is_chiral": true}, "lowest_modes_cm-1": "12 13 29 39 40 42 86 87 88 118 119 120", "structure_Å": "Al -0.107 0.247 0.332; O 2.890 -2.228 1.631; O -2.616 -2.245 -1.735; O 1.644 1.609 -3.112; O 1.132 -1.165 0.711; O -0.970 -0.963 -0.891; O 1.037 0.716 -1.138; O 0.809 1.417 1.462; O -1.220 -0.318 1.727; O -1.332 1.584 -0.149; C 2.136 -1.112 1.485; C -2.061 -1.581 -0.694; C 0.752 1.492 -2.100; C 2.561 0.007 2.229; C -2.768 -1.661 0.524; C -0.415 2.274 -2.229; C 1.865 1.213 2.177; C -2.295 -1.031 1.674; C -1.386 2.289 -1.229; C 2.459 -3.384 0.883; C -1.914 -2.148 -2.992; C 2.845 0.818 -2.991; C 2.327 2.392 2.988; C -3.047 -1.157 2.970; C -2.597 3.172 -1.361; H 3.443 -0.094 2.857; H -3.688 -2.239 0.549; H -0.521 2.900 -3.112; H 2.465 -3.171 -0.195; H 1.446 -3.685 1.184; H 3.184 -4.168 1.127; H -1.829 -1.098 -3.308; H -2.520 -2.719 -3.703; H -0.907 -2.579 -2.907; H 3.421 1.033 -3.897; H 2.599 -0.251 -2.930; H 3.410 1.108 -2.094; H 1.520 2.695 3.674; H 2.513 3.244 2.317; H 3.234 2.175 3.566; H -3.355 -0.155 3.305; H -2.374 -1.560 3.742; H -3.931 -1.801 2.882; H -3.505 2.550 -1.315; H -2.595 3.750 -2.293; H -2.636 3.860 -0.503"}}}, "doubts": ["Some of these results are doubtful; see the notes after them."], "notes_on_the_results": {"doubts": ["Free Al(C5H7O3)3 has 2 modes under 15 cm⁻¹ in size. Unless it's only a group's turning, such a mode swings too far in the harmonic model, and each may overstate the pressure two to four times."]}, "run_times": ["r²SCAN single point on a molecule, to choose its spin, in VASP (46 atoms): 134 s on 16 vCPUs (AMD EPYC).", "rev-vdW-DF2 relaxation of a crystal and its cell in VASP (92 atoms): 1,107 s on 16 vCPUs (AMD EPYC).", "rev-vdW-DF2 force constants of a crystal by finite differences in VASP, 5 runs (184 atoms): 4,672 to 5,150 s each on 16 vCPUs (AMD EPYC).", "phonons and free energies from the force constants, in Phonopy (92 atoms): 5 s on 4 vCPUs (AMD EPYC).", "single points on a crystal, up to r²SCAN+rVV10, in VASP (92 atoms): 417 s on 16 vCPUs (AMD EPYC).", "single points on a crystal, up to PBE0, in VASP (92 atoms): 3,938 s on 16 vCPUs (AMD EPYC).", "rev-vdW-DF2 single point on a molecule in its crystal's shape, in VASP (46 atoms): 173 s on 16 vCPUs (AMD EPYC).", "a search of a molecule's shapes, with the learned potential OrbMol-v2 (46 atoms): 175 s on 8 vCPUs (AMD EPYC).", "rev-vdW-DF2 relaxation of a molecule in VASP, 2 runs (46 atoms): 711 to 1,699 s each on 16 vCPUs (AMD EPYC, Intel Xeon).", "rev-vdW-DF2 force constants of a molecule by finite differences in VASP, 7 runs (46 atoms): 2,073 to 3,675 s each on 16 vCPUs (AMD EPYC, Intel Xeon).", "single points on a molecule, up to r²SCAN+rVV10, in VASP (46 atoms): 379 s on 16 vCPUs (Intel Xeon).", "single points on a molecule, up to PBE0, in VASP (46 atoms): 982 s on 16 vCPUs (AMD EPYC)."]}